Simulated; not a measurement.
{"formula": "GdOs2GeSi", "space_group": "I4mm", "property": "relaxed structure and formation energy", "method": {"name": "r²SCAN", "program": "our DFT code", "known_error": "On alloys and other crystals with few anions or none in our tests, it missed measured formation enthalpies by 0.05 eV per atom and volumes by 1.5% on average. Its competing phases and elements may have used any of our builds. Put on one zero, their energies agreed within 0.13 meV per atom in nine of ten, but about one magnetic run in fifty ended in another state."}, "notes": ["A learned potential took the relaxation's first steps, and DFT finished it. No distortion of lower symmetry was looked for, except any that an order of spins or orbitals brings, so the crystal may be unstable against one.", "The values with spin–orbit coupling rest on a further run, with no atom moved and the spins started along c. All the others leave it out. In our tests on six compounds, our DFT code and VASP differed by 0.01 eV per atom on average in the coupling's effect on the formation energy.", "The hull is built from a list of measured and predicted phases of these elements, in the same method. Most of those were relaxed by a learned potential and then loosely by DFT, which in a few left the potential's cell as it was.", "In our tests the cohesive energies of 22 transition metals missed by 0.4 eV per atom on average, and a compound carries its elements' errors in proportion.", "The states at the Fermi level are averaged over about 0.1 eV.", "Our list of phases has no other structure of this formula, so none was compared.", "r²SCAN can choose the wrong magnetic order in a metal."], "caution": "Some of these results are doubtful; see the notes after them.", "structure": {"cell": {"a": 4.201, "c": 9.831}, "sites": [["Gd", "2a", 0, 0, 0], ["Os", "4b", 0, 0.5, 0.2465], ["Ge", "2a", 0, 0, 0.377], ["Si", "2a", 0, 0, 0.6351]], "relaxed_in": "r²SCAN", "before_relaxation": {"source": "a guess, made by putting other elements into another crystal's structure, and relaxing or resizing it with learned potentials", "space_group": "I4mm", "cell": {"a": 4.205, "c": 9.85}, "sites": [["Gd", "2a", 0, 0, 0], ["Os", "4b", 0, 0.5, 0.2436], ["Ge", "2a", 0, 0, 0.3734], ["Si", "2a", 0, 0, 0.6324]]}}, "values": {"formation_energy_eV_per_atom": -0.598, "energy_above_hull_meV_per_atom": 6, "cohesive_energy_eV_per_atom": 6.36, "band_gap_eV": 0.0, "states_at_fermi_level_per_eV_per_atom": 0.55, "unenhanced_sommerfeld_coefficient_mJ_per_K2_per_mol_of_atoms": 1.3, "density_g_per_cm3": 12.22, "volume_Å3_per_atom": 17.35, "magnetic_order": "ferromagnetic", "kind_of_order_is_decided_in_this_method": false, "net_moment_μB_per_formula_unit": 7.21, "formation_energy_with_spin_orbit_eV_per_atom": -0.587, "band_gap_with_spin_orbit_eV": 0.0, "states_at_fermi_level_with_spin_orbit_per_eV_per_atom": 0.55, "dimensions_of_bonding": 3, "is_polar": true, "nearest_neighbours_Å": {"Os–Si": 2.37, "Os–Ge": 2.46, "Gd–Os": 3.21}, "neighbours": {"Gd": "8 Os (4 at 3.21 and 4 at 3.26 Å), 4 Ge at 3.21 Å and 4 Si at 3.25 Å [1 more Si at 3.59 Å]", "Os": "2 Si at 2.37 Å, 2 Ge at 2.46 Å, 4 Os at 2.97 Å and 4 Gd (2 at 3.21 and 2 at 3.26 Å)", "Ge": "4 Os at 2.46 Å, 1 Si at 2.54 Å and 4 Gd at 3.21 Å [1 more Gd at 3.71 Å]", "Si": "4 Os at 2.37 Å, 1 Ge at 2.54 Å and 4 Gd at 3.25 Å [1 more Gd at 3.59 Å]"}, "lowest_mixture_of_other_formulas": [{"formula": "GdOsGeSi", "space_group": "P2_1/m", "share_of_atoms": 0.8, "formation_energy_eV_per_atom": -0.755, "structure_is_by_analogy": true}, {"formula": "Os", "share_of_atoms": 0.2}], "energy_above_that_mixture_meV_per_atom": 6}, "notes_on_the_results": {"notes": ["The formation energy is relative to ferromagnetic hcp Gd, hcp Os, diamond Ge and diamond Si.", "The relaxed crystal is itself among the listed phases, one built by analogy with a form of CePd₂GeSi.", "The magnetic order is undecided, since the lowest states are too close to rank with confidence."]}, "run_times": {"relaxation_and_ground_state": ["The learned potential PET-OMat, first guess at the structure, which DFT may not use (5 atoms): 11 s on 4 vCPUs (AMD EPYC).", "Our DFT code, r²SCAN single point, 6 runs (spin-polarised): from 5 s (5 atoms, 128 k-points) to 16 s (10 atoms, 256 k-points, light settings) on 4 vCPUs (AMD EPYC), summing to 66 s.", "Our DFT code, r²SCAN single point, 2 runs (10 atoms, spin-polarised): 15 s (256 k-points, light settings) and 36 s (576 k-points) on 16 vCPUs (Intel Xeon).", "Our DFT code, r²SCAN relaxation (5 atoms, 512 k-points, spin-polarised, 5 steps): 9 s on 16 vCPUs (Intel Xeon).", "Our DFT code, r²SCAN single point with band energies (5 atoms, 1,152 k-points, bands at 284 k-points, spin-polarised): 44 s on 16 vCPUs (Intel Xeon).", "Our DFT code, r²SCAN single point with density of states (5 atoms, 243 k-points, 1,944-point k-mesh for the density of states, spin-polarised): 13 s on 4 vCPUs (AMD EPYC).", "Our DFT code, r²SCAN+SOC single point with density of states (5 atoms, 243 k-points, 1,944-point k-mesh for the density of states): 13 s on 16 vCPUs (AMD EPYC).", "Together these used 37 vCPU-minutes."]}}